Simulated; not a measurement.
{"formula": "Ni6Sn2Si", "space_group": "P-62m", "property": "orbital make-up of the electronic states", "method": {"name": "r²SCAN, with Löwdin's projections of the states", "program": "our DFT code", "known_error": "In our tests on 61 crystals, our DFT code and VASP agreed within 0.05 eV on a centre and 1 point on a share nine times in ten, but another choice of orbitals often changes a share by 10 to 60% of itself, and typically moves a centre by 0.1 eV, or by 0.3 for an early metal's d and 0.7 for a metal's p."}, "notes": ["Our DFT code projects the states on free atoms' orbitals, made orthogonal by Löwdin's method, and our own script averages over energy, so counts and shares are approximate.", "A shell's centre is the mean energy of the middle 80% of its filled states, over all its element's atoms, and its marks are the means around their 10% and 90% points. Its count includes its share of the bonds, so a formally empty shell has one too.", "Energies are from the Fermi level, and states are counted down to −12 eV, or −17 for Sn 5s, Sn 5p and Si 3p. A shell may have gaps between its marks, so its centre is a mean and needn't be a level. Weight in a distant band can pull a mark far out, and the centre too.", "Densities of states are of both spins, and are converged to about 5%, except beside narrow peaks and in dips. Those at the Fermi level are averaged over about 0.1 eV, so beside a steep edge they take in its tail.", "The rest of the states lies in shells that aren't named, such as most elements' outer s, or in no orbital, as between the atoms. Most metals' empty p shells aren't projected on, so their neighbours' counts and shares take in part of that weight.", "These states are calculated without spin–orbit coupling, which would split Sn 5p."], "values": {"filled_shells": {"Ni 3d": {"electrons_per_atom": 9.0, "centre_eV": -1.9, "lower_mark_eV": -3.6, "upper_mark_eV": -0.8}, "Sn 5s": {"electrons_per_atom": 1.4, "centre_eV": -8.35, "lower_mark_eV": -10.3, "upper_mark_eV": -4.1}, "Sn 5p": {"electrons_per_atom": 3.0, "centre_eV": -3.92, "lower_mark_eV": -7.1, "upper_mark_eV": -1.3}, "Si 3p": {"electrons_per_atom": 3.1, "centre_eV": -4.84, "lower_mark_eV": -6.9, "upper_mark_eV": -2.2}}, "states_at_the_fermi_level_per_eV_per_atom": 0.26, "mean_states_per_eV_per_atom_in_ranges_from_the_fermi_level": {"−1.5 to 0 eV": 1.87, "−0.3 to 0 eV": 0.36, "0 to 0.3 eV": 0.2, "0 to 1.5 eV": 0.31}, "shares_at_the_fermi_level_percent": {"Ni 3d": 65, "Sn 5p": 17, "Si 3p": 6, "Sn 5s": 3, "the rest": 9}, "states_at_the_fermi_level_per_eV_per_atom_of_its_element": {"Ni 3d": 0.25, "Sn 5s": 0.039, "Sn 5p": 0.19, "Si 3p": 0.15}}, "structure": {"cell": {"a": 6.484, "c": 3.251}, "sites": [["Ni", "3f", 0.2393, 0, 0], ["Ni", "3g", 0.6389, 0, 0.5], ["Sn", "2c", "1/3", "2/3", 0], ["Si", "1b", 0, 0, 0.5]], "relaxed_in": "r²SCAN", "starting_structure": "a calculated one from the Open Quantum Materials Database"}, "ground_state": {"method": "r²SCAN", "program": "our DFT code", "energy_above_hull_meV_per_atom": 86, "magnetic_order": "none"}, "notes_on_the_results": {"notes": ["Within 1.5 eV of the Fermi level the density of states, per eV and atom and averaged over about 0.1 eV, is highest (4.74) at −1.20 eV. It stays above half of that from −1.43 to −1.02 eV. Within 1.5 eV of the Fermi level it is lowest (0.14) at +0.35 eV."]}, "run_times": {"this_property": ["Our DFT code, r²SCAN single point with density of states (9 atoms, 539 k-points, 2,880-point k-mesh for the density of states): 33 s on 16 vCPUs (Intel Xeon)."]}}